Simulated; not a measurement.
{"formula": "TiMnIrAl", "space_group": "I-4m2", "property": "a calculation that gave no result", "of": {"calculation": "magnetocrystalline anisotropy", "settings": {"functional": "r2SCAN", "self-consistent": false}}, "method": {"name": "magnetocrystalline anisotropy, for the crystal as relaxed in r²SCAN", "program": "dft"}, "notes": ["The remaining notes are on the crystal's structure and ground state.", "r²SCAN can choose the wrong magnetic order, or give one to a crystal that really has none."], "caution": "The crystal's structure or ground state is in some doubt; see the notes after the results.", "structure": {"cell": {"a": 4.419, "c": 5.902}, "sites": [["Ti", "2a", 0, 0, 0], ["Mn", "2c", 0, 0.5, 0.25], ["Ir", "2d", 0, 0.5, 0.75], ["Al", "2b", 0, 0, 0.5]], "relaxed_in": "r²SCAN", "starting_structure": "a calculated one from the Open Quantum Materials Database"}, "ground_state": {"method": "r²SCAN", "program": "dft", "energy_above_hull_meV_per_atom": 0, "magnetic_order": "antiferromagnetic"}, "notes_on_the_results": {"notes": ["The anisotropy is not settled, since the spins' response to spin–orbit coupling comes out unstable. An unstable response may be the method's fault, or the calculated collinear order may be no minimum.", "The remaining notes are on the crystal's structure and ground state.", "The crystal's relaxation began in space group F-43m with 4 atoms in the primitive cell, and didn't keep that symmetry.", "Calculated moments can open a gap as narrow as this crystal's in one that is really a metal, as r²SCAN's do in TaSe₂, though a real gap may also be wider."]}, "run_times": {"this_calculation": ["r²SCAN single point with force-theorem magnetic anisotropy, stopped by an error, 3 runs (16 atoms, 75 k-points, spin-polarised): 32 to 53 s each on 16 vCPUs (AMD EPYC), summing to 2.1 min."]}}